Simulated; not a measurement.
{"material": "amorphous Ca₀.₈Al₀.₂O₁.₁ on GaN", "family": "amorphous insulators on GaN and silicon carbide", "design": {"channel": "GaN", "host": "Ca", "guest": "Al", "share": 0.2, "nitrogen": 0}, "what": "one periodic stack of amorphous Ca₀.₈Al₀.₂O₁.₁ and GaN(0001), with two interfaces", "formula": "Al12Ca48Ga120H18N120O75", "method": "Quenched from the melt with the learned potential PET-MAD, and partly relaxed in r²SCAN with the channel's inner planes held. The barriers use this stack's line-up, HSE06 edges for the channel, and dielectric-dependent PBE0 edges for the vibrating glass. The channel is two mirrored halves, whose backs are capped with hydrogen and face each other across a gap.", "check_against_measurements": {"summary": "Barriers for holes were compared with 18 photoemission values from three groups, mostly of simple oxides on GaN. A change of insulator within one group's values was 0.63 eV off, against 1.03 eV for predicting no change, but among the metal oxides alone it was hardly better than predicting no change. Barriers for electrons failed the same check (1.6 eV off, no better than no change), and oxynitrides, the interface's own dipole and the other properties are unchecked.", "properties": {"barrier for holes": {"bar": "missed, with an error in a change of 0.63 eV, where 0.5 was allowed and predicting no change gives 1.03", "least_change_taken_as_resolved": "0.65 eV"}}, "failed": {"barrier for electrons": "an error in a change of 1.63 eV, against a bar of 0.50 and 1.60 for predicting no change"}}, "known_limit": "Against 12 measured cases on GaN and SiC, ten of this method's conduction edges were within about 0.8 eV, as often high as low. MgO's was about 3 eV too low, and that of an oxide of Al and Ti 1.5 eV too high. So a change in the barrier for electrons between insulators was no better than predicting none.", "caveats": ["By our own rule, a cell is partly crystallised if its cations' strongest Bragg peak is over half a perfect crystal's. Glassy ones have 0.15 to 0.4 of it, and some lie between.", "The hybrid's gaps of these glasses can miss those of real films by about 2 eV either way. Silica's is 9.9 eV against a measured 8.9 (Afanas'ev and Stesmans, 2000), and MgO's barriers on GaN are 2.3 eV for holes and 0.1 for electrons, against a measured 1.2 and 2.8 (Supardan and colleagues, 2019)."], "quench_ps": 13.8, "partly_crystallised": false, "strongest_bragg_peak_of_the_cations": 0.211, "barriers_ev": {"electrons": 1.855, "holes": 0.464}, "r2scan_gap_at_one_k_point_ev": 1.768, "largest_force_left_ev_angstrom": 0.284, "structure_from_learned_potential": {"lattice_angstrom": [[9.567, 5.524, 0.0], [-9.567, 5.524, 0.0], [0.0, 0.0, 50.812]], "sites_fractional": [["Ga", 0.0074, 0.5094, 0.5541], ["Ga", 0.1749, 0.84, 0.5523], ["Ga", 0.0049, 0.9993, 0.5412], ["Ga", 0.1579, 0.3258, 0.5533], ["Ga", 0.3351, 0.6654, 0.5438], ["Ga", 0.3446, 0.1723, 0.5517], ["Ga", 0.507, 0.4979, 0.5552], ["Ga", 0.6602, 0.8268, 0.5536], ["Ga", 0.504, 0.9992, 0.5522], ["Ga", 0.6828, 0.3363, 0.5556], ["Ga", 0.8416, 0.6765, 0.5546], ["Ga", 0.8329, 0.1618, 0.5547], ["N", 0.1713, 0.6728, 0.5385], ["N", 0.3395, 0.0035, 0.539], ["N", 0.1743, 0.1694, 0.5384], ["N", 0.3327, 0.4942, 0.5411], ["N", 0.5016, 0.8338, 0.5379], ["N", 0.5124, 0.3369, 0.5403], ["N", 0.6691, 0.6659, 0.5406], ["N", 0.8325, 0.9946, 0.5398], ["N", 0.6707, 0.1644, 0.5402], ["N", 0.8415, 0.5095, 0.5409], ["N", 0.0081, 0.8335, 0.538], ["N", 0.9965, 0.3344, 0.5406], ["Ga", 0.1646, 0.6668, 0.5001], ["Ga", 0.3343, 0.0005, 0.5011], ["Ga", 0.171, 0.1701, 0.4997], ["Ga", 0.334, 0.4967, 0.501], ["Ga", 0.5021, 0.8358, 0.4998], ["Ga", 0.5034, 0.3346, 0.502], ["Ga", 0.6672, 0.6661, 0.5022], ["Ga", 0.8296, 0.9998, 0.5005], ["Ga", 0.6673, 0.1676, 0.5019], ["Ga", 0.8336, 0.5007, 0.5024], ["Ga", 0.0001, 0.8292, 0.4997], ["Ga", 0.9985, 0.3335, 0.5021], ["N", 0.0, 0.5, 0.4885], ["N", 0.1667, 0.8333, 0.4885], ["N", 0.0, 0.0, 0.4885], ["N", 0.1667, 0.3333, 0.4885], ["N", 0.3333, 0.6667, 0.4885], ["N", 0.3333, 0.1667, 0.4885], ["N", 0.5, 0.5, 0.4885], ["N", 0.6667, 0.8333, 0.4885], ["N", 0.5, 0.0, 0.4885], ["N", 0.6667, 0.3333, 0.4885], ["N", 0.8333, 0.6667, 0.4885], ["N", 0.8333, 0.1667, 0.4885], ["Ga", 0.0, 0.5, 0.45], ["Ga", 0.1667, 0.8333, 0.45], ["Ga", 0.0, 0.0, 0.45], ["Ga", 0.1667, 0.3333, 0.45], ["Ga", 0.3333, 0.6667, 0.45], ["Ga", 0.3333, 0.1667, 0.45], ["Ga", 0.5, 0.5, 0.45], ["Ga", 0.6667, 0.8333, 0.45], ["Ga", 0.5, 0.0, 0.45], ["Ga", 0.6667, 0.3333, 0.45], ["Ga", 0.8333, 0.6667, 0.45], ["Ga", 0.8333, 0.1667, 0.45], ["N", 0.1667, 0.6667, 0.4374], ["N", 0.3333, 1.0, 0.4374], ["N", 0.1667, 0.1667, 0.4374], ["N", 0.3333, 0.5, 0.4374], ["N", 0.5, 0.8333, 0.4374], ["N", 0.5, 0.3333, 0.4374], ["N", 0.6667, 0.6667, 0.4374], ["N", 0.8333, 1.0, 0.4374], ["N", 0.6667, 0.1667, 0.4374], ["N", 0.8333, 0.5, 0.4374], ["N", 0.0, 0.8333, 0.4374], ["N", 1.0, 0.3333, 0.4374], ["Ga", 0.1667, 0.6667, 0.3988], ["Ga", 0.3333, 1.0, 0.3988], ["Ga", 0.1667, 0.1667, 0.3988], ["Ga", 0.3333, 0.5, 0.3988], ["Ga", 0.5, 0.8333, 0.3988], ["Ga", 0.5, 0.3333, 0.3988], ["Ga", 0.6667, 0.6667, 0.3988], ["Ga", 0.8333, 1.0, 0.3988], ["Ga", 0.6667, 0.1667, 0.3988], ["Ga", 0.8333, 0.5, 0.3988], ["Ga", 0.0, 0.8333, 0.3988], ["Ga", 1.0, 0.3333, 0.3988], ["N", 0.0, 0.5, 0.3862], ["N", 0.1667, 0.8333, 0.3862], ["N", 0.0, 0.0, 0.3862], ["N", 0.1667, 0.3333, 0.3862], ["N", 0.3333, 0.6667, 0.3862], ["N", 0.3333, 0.1667, 0.3862], ["N", 0.5, 0.5, 0.3862], ["N", 0.6667, 0.8333, 0.3862], ["N", 0.5, 0.0, 0.3862], ["N", 0.6667, 0.3333, 0.3862], ["N", 0.8333, 0.6667, 0.3862], ["N", 0.8333, 0.1667, 0.3862], ["Ga", 0.0, 0.5, 0.3477], ["Ga", 0.1667, 0.8333, 0.3477], ["Ga", 0.0, 0.0, 0.3477], ["Ga", 0.1667, 0.3333, 0.3477], ["Ga", 0.3333, 0.6667, 0.3477], ["Ga", 0.3333, 0.1667, 0.3477], ["Ga", 0.5, 0.5, 0.3477], ["Ga", 0.6667, 0.8333, 0.3477], ["Ga", 0.5, 0.0, 0.3477], ["Ga", 0.6667, 0.3333, 0.3477], ["Ga", 0.8333, 0.6667, 0.3477], ["Ga", 0.8333, 0.1667, 0.3477], ["N", 0.1667, 0.6667, 0.3351], ["N", 0.3333, 1.0, 0.3351], ["N", 0.1667, 0.1667, 0.3351], ["N", 0.3333, 0.5, 0.3351], ["N", 0.5, 0.8333, 0.3351], ["N", 0.5, 0.3333, 0.3351], ["N", 0.6667, 0.6667, 0.3351], ["N", 0.8333, 1.0, 0.3351], ["N", 0.6667, 0.1667, 0.3351], ["N", 0.8333, 0.5, 0.3351], ["N", 0.0, 0.8333, 0.3351], ["N", 1.0, 0.3333, 0.3351], ["H", 0.3333, 1.0, 0.3151], ["H", 0.1667, 0.1667, 0.3151], ["H", 0.3333, 0.5, 0.3151], ["H", 0.5, 0.8333, 0.3151], ["H", 0.6667, 0.6667, 0.3151], ["H", 0.6667, 0.1667, 0.3151], ["H", 0.8333, 0.5, 0.3151], ["H", 0.0, 0.8333, 0.3151], ["H", 1.0, 0.3333, 0.3151], ["Ga", 0.0032, 0.4979, 0.9974], ["Ga", 0.1678, 0.8352, 0.9966], ["Ga", 0.0038, 0.9984, 0.0059], ["Ga", 0.1802, 0.3374, 0.9977], ["Ga", 0.3324, 0.677, 0.999], ["Ga", 0.3527, 0.1694, 0.0006], ["Ga", 0.5063, 0.5104, 0.0004], ["Ga", 0.6716, 0.8349, 0.998], ["Ga", 0.5006, 0.9979, 0.0074], ["Ga", 0.6463, 0.3206, 0.0006], ["Ga", 0.8321, 0.6588, 0.9973], ["Ga", 0.8424, 0.172, 0.9989], ["N", 0.1621, 0.669, 0.012], ["N", 0.3335, 0.9971, 0.0137], ["N", 0.1769, 0.1657, 0.0109], ["N", 0.3366, 0.5088, 0.0119], ["N", 0.5065, 0.8344, 0.0133], ["N", 0.4989, 0.3425, 0.0151], ["N", 0.6753, 0.6734, 0.0126], ["N", 0.8378, 0.0031, 0.0124], ["N", 0.6697, 0.1665, 0.0125], ["N", 0.8268, 0.4871, 0.0106], ["N", 0.9993, 0.8285, 0.0118], ["N", 0.0104, 0.3348, 0.0117], ["Ga", 0.1658, 0.6667, 0.0502], ["Ga", 0.3308, 0.9988, 0.0521], ["Ga", 0.1695, 0.169, 0.0511], ["Ga", 0.3338, 0.5013, 0.0504], ["Ga", 0.5006, 0.8308, 0.0518], ["Ga", 0.5004, 0.3354, 0.0523], ["Ga", 0.6684, 0.6676, 0.0506], ["Ga", 0.8319, 0.9999, 0.0513], ["Ga", 0.6691, 0.1687, 0.0518], ["Ga", 0.8332, 0.4986, 0.0499], ["Ga", 0.9997, 0.8301, 0.0509], ["Ga", 0.0024, 0.3348, 0.0501], ["N", 0.0, 0.5, 0.0637], ["N", 0.1667, 0.8333, 0.0637], ["N", 0.0, 0.0, 0.0637], ["N", 0.1667, 0.3333, 0.0637], ["N", 0.3333, 0.6667, 0.0637], ["N", 0.3333, 0.1667, 0.0637], ["N", 0.5, 0.5, 0.0637], ["N", 0.6667, 0.8333, 0.0637], ["N", 0.5, 0.0, 0.0637], ["N", 0.6667, 0.3333, 0.0637], ["N", 0.8333, 0.6667, 0.0637], ["N", 0.8333, 0.1667, 0.0637], ["Ga", 0.0, 0.5, 0.1022], ["Ga", 0.1667, 0.8333, 0.1022], ["Ga", 0.0, 0.0, 0.1022], ["Ga", 0.1667, 0.3333, 0.1022], ["Ga", 0.3333, 0.6667, 0.1022], ["Ga", 0.3333, 0.1667, 0.1022], ["Ga", 0.5, 0.5, 0.1022], ["Ga", 0.6667, 0.8333, 0.1022], ["Ga", 0.5, 0.0, 0.1022], ["Ga", 0.6667, 0.3333, 0.1022], ["Ga", 0.8333, 0.6667, 0.1022], ["Ga", 0.8333, 0.1667, 0.1022], ["N", 0.1667, 0.6667, 0.1148], ["N", 0.3333, 1.0, 0.1148], ["N", 0.1667, 0.1667, 0.1148], ["N", 0.3333, 0.5, 0.1148], ["N", 0.5, 0.8333, 0.1148], ["N", 0.5, 0.3333, 0.1148], ["N", 0.6667, 0.6667, 0.1148], ["N", 0.8333, 1.0, 0.1148], ["N", 0.6667, 0.1667, 0.1148], ["N", 0.8333, 0.5, 0.1148], ["N", 0.0, 0.8333, 0.1148], ["N", 1.0, 0.3333, 0.1148], ["Ga", 0.1667, 0.6667, 0.1533], ["Ga", 0.3333, 1.0, 0.1533], ["Ga", 0.1667, 0.1667, 0.1533], ["Ga", 0.3333, 0.5, 0.1533], ["Ga", 0.5, 0.8333, 0.1533], ["Ga", 0.5, 0.3333, 0.1533], ["Ga", 0.6667, 0.6667, 0.1533], ["Ga", 0.8333, 1.0, 0.1533], ["Ga", 0.6667, 0.1667, 0.1533], ["Ga", 0.8333, 0.5, 0.1533], ["Ga", 0.0, 0.8333, 0.1533], ["Ga", 1.0, 0.3333, 0.1533], ["N", 0.0, 0.5, 0.1659], ["N", 0.1667, 0.8333, 0.1659], ["N", 0.0, 0.0, 0.1659], ["N", 0.1667, 0.3333, 0.1659], ["N", 0.3333, 0.6667, 0.1659], ["N", 0.3333, 0.1667, 0.1659], ["N", 0.5, 0.5, 0.1659], ["N", 0.6667, 0.8333, 0.1659], ["N", 0.5, 0.0, 0.1659], ["N", 0.6667, 0.3333, 0.1659], ["N", 0.8333, 0.6667, 0.1659], ["N", 0.8333, 0.1667, 0.1659], ["Ga", 0.0, 0.5, 0.2045], ["Ga", 0.1667, 0.8333, 0.2045], ["Ga", 0.0, 0.0, 0.2045], ["Ga", 0.1667, 0.3333, 0.2045], ["Ga", 0.3333, 0.6667, 0.2045], ["Ga", 0.3333, 0.1667, 0.2045], ["Ga", 0.5, 0.5, 0.2045], ["Ga", 0.6667, 0.8333, 0.2045], ["Ga", 0.5, 0.0, 0.2045], ["Ga", 0.6667, 0.3333, 0.2045], ["Ga", 0.8333, 0.6667, 0.2045], ["Ga", 0.8333, 0.1667, 0.2045], ["N", 0.1667, 0.6667, 0.2171], ["N", 0.3333, 1.0, 0.2171], ["N", 0.1667, 0.1667, 0.2171], ["N", 0.3333, 0.5, 0.2171], ["N", 0.5, 0.8333, 0.2171], ["N", 0.5, 0.3333, 0.2171], ["N", 0.6667, 0.6667, 0.2171], ["N", 0.8333, 1.0, 0.2171], ["N", 0.6667, 0.1667, 0.2171], ["N", 0.8333, 0.5, 0.2171], ["N", 0.0, 0.8333, 0.2171], ["N", 1.0, 0.3333, 0.2171], ["H", 0.3333, 1.0, 0.2371], ["H", 0.1667, 0.1667, 0.2371], ["H", 0.3333, 0.5, 0.2371], ["H", 0.5, 0.8333, 0.2371], ["H", 0.6667, 0.6667, 0.2371], ["H", 0.6667, 0.1667, 0.2371], ["H", 0.8333, 0.5, 0.2371], ["H", 0.0, 0.8333, 0.2371], ["H", 1.0, 0.3333, 0.2371], ["O", 0.6787, 0.4153, 0.8021], ["O", 0.5227, 0.7796, 0.6433], ["O", 0.1171, 0.2456, 0.7383], ["O", 0.4126, 0.2516, 0.742], ["Ca", 0.0762, 0.9901, 0.833], ["O", 0.0839, 0.9272, 0.7302], ["Ca", 0.9783, 0.0276, 0.6001], ["O", 0.0166, 0.4961, 0.9615], ["O", 0.9589, 0.586, 0.9055], ["Ca", 0.6148, 0.0575, 0.7154], ["Al", 0.1136, 0.7703, 0.8064], ["Ca", 0.045, 0.9713, 0.7726], ["O", 0.9443, 0.5716, 0.7019], ["O", 0.1921, 0.8675, 0.5884], ["Ca", 0.0828, 0.2679, 0.8232], ["Ca", 0.3149, 0.6572, 0.835], ["Ca", 0.4605, 0.7124, 0.7115], ["Ca", 0.8202, 0.6114, 0.7812], ["Ca", 0.6988, 0.6898, 0.9399], ["O", 0.7327, 0.3382, 0.5899], ["O", 0.363, 0.174, 0.9085], ["O", 0.833, 0.6367, 0.9621], ["Al", 0.7004, 0.851, 0.7578], ["O", 0.7449, 0.7199, 0.7527], ["O", 0.4982, 0.5047, 0.9108], ["Al", 0.3493, 0.0131, 0.5992], ["O", 0.009, 0.3901, 0.651], ["Ca", 0.2925, 0.4281, 0.8846], ["O", 0.3476, 0.8745, 0.907], ["O", 0.4669, 0.6323, 0.8664], ["Ca", 0.8248, 0.3574, 0.8185], ["O", 0.1874, 0.8826, 0.9623], ["Al", 0.5945, 0.6069, 0.8827], ["Ca", 0.7835, 0.5749, 0.6749], ["O", 0.2822, 0.501, 0.6305], ["O", 0.6995, 0.0051, 0.8996], ["O", 0.4333, 0.4905, 0.7974], ["Ca", 0.3092, 0.9682, 0.7389], ["O", 0.8794, 0.744, 0.5885], ["O", 0.7448, 0.7555, 0.8948], ["O", 0.1117, 0.265, 0.587], ["Ca", 0.7008, 0.8719, 0.6713], ["Ca", 0.7358, 0.9752, 0.8151], ["O", 0.8375, 0.2728, 0.7185], ["O", 0.9758, 0.8117, 0.8058], ["Ca", 0.4465, 0.9248, 0.7907], ["O", 0.6819, 0.8962, 0.7247], ["O", 0.1275, 0.0563, 0.6352], ["O", 0.0627, 0.5504, 0.5884], ["O", 0.9879, 0.3364, 0.793], ["Al", 0.4191, 0.6127, 0.7782], ["Ca", 0.5175, 0.4002, 0.8271], ["Al", 0.5778, 0.106, 0.8408], ["Ca", 0.9164, 0.2037, 0.7555], ["O", 0.0554, 0.9282, 0.8749], ["Ca", 0.1806, 0.4535, 0.7233], ["O", 0.4789, 0.9762, 0.5882], ["Ca", 0.2909, 0.3056, 0.7689], ["Ca", 0.9608, 0.3424, 0.6074], ["O", 0.5032, 0.4832, 0.5909], ["O", 0.9551, 0.036, 0.6842], ["O", 0.2775, 0.5355, 0.6845], ["O", 0.5244, 0.0467, 0.7545], ["Ca", 0.5784, 0.5036, 0.7328], ["Ca", 0.4187, 0.909, 0.6629], ["Al", 0.2941, 0.1095, 0.6511], ["Ca", 0.6653, 0.0207, 0.9424], ["Al", 0.1832, 0.5299, 0.6549], ["O", 0.3875, 0.0456, 0.6324], ["O", 0.9487, 0.2463, 0.8975], ["Al", 0.7689, 0.1842, 0.8928], ["O", 0.5214, 0.9235, 0.8422], ["O", 0.4865, 0.2053, 0.9717], ["O", 0.3762, 0.8584, 0.7063], ["O", 0.1998, 0.792, 0.8368], ["O", 0.8321, 0.121, 0.5897], ["Al", 0.9813, 0.9565, 0.656], ["O", 0.2633, 0.0248, 0.6811], ["O", 0.839, 0.9927, 0.7743], ["O", 0.6275, 0.6367, 0.6943], ["O", 0.5553, 0.7915, 0.7804], ["O", 0.2166, 0.3362, 0.9621], ["Al", 0.0828, 0.5115, 0.7815], ["Ca", 0.0353, 0.7003, 0.6146], ["Ca", 0.1632, 0.6963, 0.9354], ["O", 0.6739, 0.8479, 0.9623], ["O", 0.0369, 0.4921, 0.7481], ["O", 0.9521, 0.7936, 0.6673], ["Ca", 0.033, 0.3215, 0.9401], ["O", 0.2644, 0.6104, 0.7893], ["Ca", 0.5908, 0.2594, 0.7677], ["O", 0.8386, 0.9271, 0.6343], ["Ca", 0.4598, 0.5221, 0.6596], ["O", 0.2274, 0.8782, 0.781], ["O", 0.004, 0.5877, 0.7994], ["Ca", 0.5006, 0.8402, 0.8837], ["O", 0.3427, 0.7246, 0.9646], ["O", 0.4573, 0.1599, 0.8494], ["O", 0.6037, 0.8044, 0.5876], ["O", 0.6496, 0.1343, 0.8085], ["Ca", 0.8277, 0.4594, 0.9394], ["O", 0.6629, 0.5316, 0.64], ["O", 0.3866, 0.2914, 0.6486], ["Ca", 0.9011, 0.7001, 0.8774], ["Ca", 0.8908, 0.2138, 0.6786], ["Ca", 0.2933, 0.3264, 0.6113], ["O", 0.75, 0.452, 0.7448], ["Ca", 0.3656, 0.0263, 0.9376], ["O", 0.2007, 0.6994, 0.6474], ["Ca", 0.5672, 0.2962, 0.8862], ["O", 0.1686, 0.4481, 0.8513], ["O", 0.6489, 0.5074, 0.8643], ["O", 0.7281, 0.2252, 0.861], ["Ca", 0.8989, 0.0022, 0.8839], ["Ca", 0.1786, 0.13, 0.709], ["O", 0.6653, 0.054, 0.6694], ["O", 0.6945, 0.2473, 0.9161], ["Ca", 0.5722, 0.3401, 0.6165], ["O", 0.1738, 0.156, 0.8011], ["Al", 0.887, 0.4504, 0.7275], ["Ca", 0.6583, 0.9857, 0.6161], ["Ca", 0.8686, 0.8303, 0.7144], ["Ca", 0.2779, 0.9739, 0.8755], ["O", 0.522, 0.5193, 0.9649], ["Ca", 0.6875, 0.6927, 0.6119], ["O", 0.9202, 0.0605, 0.8408], ["O", 0.8399, 0.179, 0.9636], ["Ca", 0.3699, 0.6999, 0.6104], ["O", 0.3564, 0.1679, 0.5879], ["O", 0.2047, 0.51, 0.9137], ["Ca", 0.1296, 0.779, 0.6888], ["Ca", 0.4041, 0.3216, 0.9423], ["Ca", 0.3691, 0.5688, 0.9447], ["Ca", 0.0412, 0.4691, 0.8834], ["O", 0.3944, 0.5536, 0.7449]]}, "structure_after_r2scan": {"lattice_angstrom": [[9.567, 5.524, 0.0], [-9.567, 5.524, 0.0], [0.0, 0.0, 50.812]], "sites_fractional": [["Ga", 0.0046, 0.5077, 0.555], ["Ga", 0.1699, 0.8362, 0.5525], ["Ga", 0.0042, 0.9998, 0.542], ["Ga", 0.1517, 0.3226, 0.5532], ["Ga", 0.3351, 0.6661, 0.5447], ["Ga", 0.3401, 0.1701, 0.5518], ["Ga", 0.4995, 0.4944, 0.555], ["Ga", 0.6578, 0.8256, 0.5529], ["Ga", 0.4994, 0.9992, 0.5523], ["Ga", 0.6779, 0.336, 0.5561], ["Ga", 0.8353, 0.674, 0.5546], ["Ga", 0.8284, 0.1611, 0.555], ["N", 0.169, 0.6703, 0.5391], ["N", 0.334, 0.001, 0.539], ["N", 0.1723, 0.1691, 0.5382], ["N", 0.3276, 0.4927, 0.541], ["N", 0.4995, 0.835, 0.5378], ["N", 0.5079, 0.3345, 0.5404], ["N", 0.6636, 0.6625, 0.5403], ["N", 0.8318, 0.9953, 0.54], ["N", 0.6668, 0.1646, 0.5404], ["N", 0.839, 0.5082, 0.5412], ["N", 0.0038, 0.832, 0.5384], ["N", 0.9919, 0.3332, 0.5405], ["Ga", 0.1644, 0.6665, 0.5006], ["Ga", 0.3337, 0.0003, 0.5012], ["Ga", 0.1708, 0.17, 0.4999], ["Ga", 0.3333, 0.4968, 0.5012], ["Ga", 0.5015, 0.8359, 0.4999], ["Ga", 0.503, 0.3342, 0.5022], ["Ga", 0.6664, 0.6653, 0.5021], ["Ga", 0.8298, 0.0, 0.5008], ["Ga", 0.6668, 0.1676, 0.5022], ["Ga", 0.8334, 0.5005, 0.5027], ["Ga", 0.9998, 0.8293, 0.5001], ["Ga", 0.9978, 0.3336, 0.5022], ["N", 0.0, 0.5, 0.4885], ["N", 0.1667, 0.8333, 0.4885], ["N", 0.0, 0.0, 0.4885], ["N", 0.1667, 0.3333, 0.4885], ["N", 0.3333, 0.6667, 0.4885], ["N", 0.3333, 0.1667, 0.4885], ["N", 0.5, 0.5, 0.4885], ["N", 0.6667, 0.8333, 0.4885], ["N", 0.5, 0.0, 0.4885], ["N", 0.6667, 0.3333, 0.4885], ["N", 0.8333, 0.6667, 0.4885], ["N", 0.8333, 0.1667, 0.4885], ["Ga", 0.0, 0.5, 0.45], ["Ga", 0.1667, 0.8333, 0.45], ["Ga", 0.0, 0.0, 0.45], ["Ga", 0.1667, 0.3333, 0.45], ["Ga", 0.3333, 0.6667, 0.45], ["Ga", 0.3333, 0.1667, 0.45], ["Ga", 0.5, 0.5, 0.45], ["Ga", 0.6667, 0.8333, 0.45], ["Ga", 0.5, 0.0, 0.45], ["Ga", 0.6667, 0.3333, 0.45], ["Ga", 0.8333, 0.6667, 0.45], ["Ga", 0.8333, 0.1667, 0.45], ["N", 0.1667, 0.6667, 0.4374], ["N", 0.3333, 1.0, 0.4374], ["N", 0.1667, 0.1667, 0.4374], ["N", 0.3333, 0.5, 0.4374], ["N", 0.5, 0.8333, 0.4374], ["N", 0.5, 0.3333, 0.4374], ["N", 0.6667, 0.6667, 0.4374], ["N", 0.8333, 1.0, 0.4374], ["N", 0.6667, 0.1667, 0.4374], ["N", 0.8333, 0.5, 0.4374], ["N", 0.0, 0.8333, 0.4374], ["N", 1.0, 0.3333, 0.4374], ["Ga", 0.1667, 0.6667, 0.3988], ["Ga", 0.3333, 1.0, 0.3988], ["Ga", 0.1667, 0.1667, 0.3988], ["Ga", 0.3333, 0.5, 0.3988], ["Ga", 0.5, 0.8333, 0.3988], ["Ga", 0.5, 0.3333, 0.3988], ["Ga", 0.6667, 0.6667, 0.3988], ["Ga", 0.8333, 1.0, 0.3988], ["Ga", 0.6667, 0.1667, 0.3988], ["Ga", 0.8333, 0.5, 0.3988], ["Ga", 0.0, 0.8333, 0.3988], ["Ga", 1.0, 0.3333, 0.3988], ["N", 0.0, 0.5, 0.3862], ["N", 0.1667, 0.8333, 0.3862], ["N", 0.0, 0.0, 0.3862], ["N", 0.1667, 0.3333, 0.3862], ["N", 0.3333, 0.6667, 0.3862], ["N", 0.3333, 0.1667, 0.3862], ["N", 0.5, 0.5, 0.3862], ["N", 0.6667, 0.8333, 0.3862], ["N", 0.5, 0.0, 0.3862], ["N", 0.6667, 0.3333, 0.3862], ["N", 0.8333, 0.6667, 0.3862], ["N", 0.8333, 0.1667, 0.3862], ["Ga", 0.0, 0.5, 0.3477], ["Ga", 0.1667, 0.8333, 0.3477], ["Ga", 0.0, 0.0, 0.3477], ["Ga", 0.1667, 0.3333, 0.3477], ["Ga", 0.3333, 0.6667, 0.3477], ["Ga", 0.3333, 0.1667, 0.3477], ["Ga", 0.5, 0.5, 0.3477], ["Ga", 0.6667, 0.8333, 0.3477], ["Ga", 0.5, 0.0, 0.3477], ["Ga", 0.6667, 0.3333, 0.3477], ["Ga", 0.8333, 0.6667, 0.3477], ["Ga", 0.8333, 0.1667, 0.3477], ["N", 0.1667, 0.6667, 0.3351], ["N", 0.3333, 1.0, 0.3351], ["N", 0.1667, 0.1667, 0.3351], ["N", 0.3333, 0.5, 0.3351], ["N", 0.5, 0.8333, 0.3351], ["N", 0.5, 0.3333, 0.3351], ["N", 0.6667, 0.6667, 0.3351], ["N", 0.8333, 1.0, 0.3351], ["N", 0.6667, 0.1667, 0.3351], ["N", 0.8333, 0.5, 0.3351], ["N", 0.0, 0.8333, 0.3351], ["N", 1.0, 0.3333, 0.3351], ["H", 0.3333, 1.0, 0.3151], ["H", 0.1667, 0.1667, 0.3151], ["H", 0.3333, 0.5, 0.3151], ["H", 0.5, 0.8333, 0.3151], ["H", 0.6667, 0.6667, 0.3151], ["H", 0.6667, 0.1667, 0.3151], ["H", 0.8333, 0.5, 0.3151], ["H", 0.0, 0.8333, 0.3151], ["H", 1.0, 0.3333, 0.3151], ["Ga", 0.0045, 0.4999, 0.9974], ["Ga", 0.1633, 0.8332, 0.9961], ["Ga", 0.0021, 0.9995, 0.0056], ["Ga", 0.1762, 0.3379, 0.998], ["Ga", 0.3325, 0.6789, 0.999], ["Ga", 0.3427, 0.1645, 0.9984], ["Ga", 0.5044, 0.5117, 0.0005], ["Ga", 0.6693, 0.836, 0.9974], ["Ga", 0.4954, 0.9976, 0.0069], ["Ga", 0.6646, 0.3356, 0.0061], ["Ga", 0.83, 0.6609, 0.9971], ["Ga", 0.8386, 0.1718, 0.998], ["N", 0.1623, 0.6698, 0.0122], ["N", 0.3286, 0.9957, 0.0134], ["N", 0.1739, 0.167, 0.0114], ["N", 0.3342, 0.5088, 0.0123], ["N", 0.5057, 0.8367, 0.0134], ["N", 0.4992, 0.3383, 0.0133], ["N", 0.6736, 0.6746, 0.0127], ["N", 0.836, 0.0044, 0.012], ["N", 0.6663, 0.1671, 0.0126], ["N", 0.8364, 0.4982, 0.0124], ["N", 0.9962, 0.8292, 0.0119], ["N", 0.006, 0.3341, 0.0117], ["Ga", 0.1659, 0.6671, 0.05], ["Ga", 0.33, 0.9986, 0.0515], ["Ga", 0.169, 0.1689, 0.0508], ["Ga", 0.3329, 0.5015, 0.0504], ["Ga", 0.5006, 0.831, 0.0516], ["Ga", 0.4984, 0.3345, 0.0516], ["Ga", 0.6685, 0.6682, 0.0504], ["Ga", 0.8318, 1.0, 0.0509], ["Ga", 0.6683, 0.1669, 0.0521], ["Ga", 0.8364, 0.5022, 0.051], ["Ga", 0.9994, 0.8305, 0.0506], ["Ga", 0.0017, 0.3345, 0.0499], ["N", 0.0, 0.5, 0.0637], ["N", 0.1667, 0.8333, 0.0637], ["N", 0.0, 0.0, 0.0637], ["N", 0.1667, 0.3333, 0.0637], ["N", 0.3333, 0.6667, 0.0637], ["N", 0.3333, 0.1667, 0.0637], ["N", 0.5, 0.5, 0.0637], ["N", 0.6667, 0.8333, 0.0637], ["N", 0.5, 0.0, 0.0637], ["N", 0.6667, 0.3333, 0.0637], ["N", 0.8333, 0.6667, 0.0637], ["N", 0.8333, 0.1667, 0.0637], ["Ga", 0.0, 0.5, 0.1022], ["Ga", 0.1667, 0.8333, 0.1022], ["Ga", 0.0, 0.0, 0.1022], ["Ga", 0.1667, 0.3333, 0.1022], ["Ga", 0.3333, 0.6667, 0.1022], ["Ga", 0.3333, 0.1667, 0.1022], ["Ga", 0.5, 0.5, 0.1022], ["Ga", 0.6667, 0.8333, 0.1022], ["Ga", 0.5, 0.0, 0.1022], ["Ga", 0.6667, 0.3333, 0.1022], ["Ga", 0.8333, 0.6667, 0.1022], ["Ga", 0.8333, 0.1667, 0.1022], ["N", 0.1667, 0.6667, 0.1148], ["N", 0.3333, 1.0, 0.1148], ["N", 0.1667, 0.1667, 0.1148], ["N", 0.3333, 0.5, 0.1148], ["N", 0.5, 0.8333, 0.1148], ["N", 0.5, 0.3333, 0.1148], ["N", 0.6667, 0.6667, 0.1148], ["N", 0.8333, 1.0, 0.1148], ["N", 0.6667, 0.1667, 0.1148], ["N", 0.8333, 0.5, 0.1148], ["N", 0.0, 0.8333, 0.1148], ["N", 1.0, 0.3333, 0.1148], ["Ga", 0.1667, 0.6667, 0.1533], ["Ga", 0.3333, 1.0, 0.1533], ["Ga", 0.1667, 0.1667, 0.1533], ["Ga", 0.3333, 0.5, 0.1533], ["Ga", 0.5, 0.8333, 0.1533], ["Ga", 0.5, 0.3333, 0.1533], ["Ga", 0.6667, 0.6667, 0.1533], ["Ga", 0.8333, 1.0, 0.1533], ["Ga", 0.6667, 0.1667, 0.1533], ["Ga", 0.8333, 0.5, 0.1533], ["Ga", 0.0, 0.8333, 0.1533], ["Ga", 1.0, 0.3333, 0.1533], ["N", 0.0, 0.5, 0.1659], ["N", 0.1667, 0.8333, 0.1659], ["N", 0.0, 0.0, 0.1659], ["N", 0.1667, 0.3333, 0.1659], ["N", 0.3333, 0.6667, 0.1659], ["N", 0.3333, 0.1667, 0.1659], ["N", 0.5, 0.5, 0.1659], ["N", 0.6667, 0.8333, 0.1659], ["N", 0.5, 0.0, 0.1659], ["N", 0.6667, 0.3333, 0.1659], ["N", 0.8333, 0.6667, 0.1659], ["N", 0.8333, 0.1667, 0.1659], ["Ga", 0.0, 0.5, 0.2045], ["Ga", 0.1667, 0.8333, 0.2045], ["Ga", 0.0, 0.0, 0.2045], ["Ga", 0.1667, 0.3333, 0.2045], ["Ga", 0.3333, 0.6667, 0.2045], ["Ga", 0.3333, 0.1667, 0.2045], ["Ga", 0.5, 0.5, 0.2045], ["Ga", 0.6667, 0.8333, 0.2045], ["Ga", 0.5, 0.0, 0.2045], ["Ga", 0.6667, 0.3333, 0.2045], ["Ga", 0.8333, 0.6667, 0.2045], ["Ga", 0.8333, 0.1667, 0.2045], ["N", 0.1667, 0.6667, 0.2171], ["N", 0.3333, 1.0, 0.2171], ["N", 0.1667, 0.1667, 0.2171], ["N", 0.3333, 0.5, 0.2171], ["N", 0.5, 0.8333, 0.2171], ["N", 0.5, 0.3333, 0.2171], ["N", 0.6667, 0.6667, 0.2171], ["N", 0.8333, 1.0, 0.2171], ["N", 0.6667, 0.1667, 0.2171], ["N", 0.8333, 0.5, 0.2171], ["N", 0.0, 0.8333, 0.2171], ["N", 1.0, 0.3333, 0.2171], ["H", 0.3333, 1.0, 0.2371], ["H", 0.1667, 0.1667, 0.2371], ["H", 0.3333, 0.5, 0.2371], ["H", 0.5, 0.8333, 0.2371], ["H", 0.6667, 0.6667, 0.2371], ["H", 0.6667, 0.1667, 0.2371], ["H", 0.8333, 0.5, 0.2371], ["H", 0.0, 0.8333, 0.2371], ["H", 1.0, 0.3333, 0.2371], ["O", 0.6187, 0.3788, 0.8024], ["O", 0.4829, 0.7762, 0.642], ["O", 0.0708, 0.2287, 0.7369], ["O", 0.3735, 0.2603, 0.7411], ["Ca", 0.047, 0.9824, 0.8356], ["O", 0.044, 0.9128, 0.7351], ["Ca", 0.9424, 0.0118, 0.6002], ["O", 0.0071, 0.4931, 0.9618], ["O", 0.9495, 0.581, 0.9054], ["Ca", 0.5648, 0.0351, 0.719], ["Al", 0.0523, 0.7277, 0.8123], ["Ca", 0.9999, 0.9392, 0.7778], ["O", 0.9039, 0.5539, 0.7028], ["O", 0.1791, 0.8529, 0.5888], ["Ca", 0.0463, 0.2498, 0.8247], ["Ca", 0.2963, 0.6217, 0.8358], ["Ca", 0.4272, 0.6968, 0.7126], ["Ca", 0.7645, 0.5831, 0.7844], ["Ca", 0.6902, 0.6925, 0.9389], ["O", 0.7164, 0.3414, 0.5908], ["O", 0.3233, 0.2179, 0.9063], ["O", 0.8083, 0.6174, 0.9627], ["Al", 0.6553, 0.8313, 0.7624], ["O", 0.6981, 0.7002, 0.7564], ["O", 0.4925, 0.5347, 0.9131], ["Al", 0.3312, 0.0036, 0.5995], ["O", 0.9759, 0.3564, 0.6544], ["Ca", 0.2855, 0.4052, 0.8877], ["O", 0.3195, 0.8746, 0.9071], ["O", 0.4551, 0.6334, 0.8659], ["Ca", 0.7721, 0.3273, 0.8186], ["O", 0.1505, 0.8612, 0.9618], ["Al", 0.5793, 0.6043, 0.8822], ["Ca", 0.7526, 0.5681, 0.6749], ["O", 0.2459, 0.4766, 0.6318], ["O", 0.6734, 0.9959, 0.9014], ["O", 0.3778, 0.4728, 0.7998], ["Ca", 0.2337, 0.8894, 0.7432], ["O", 0.8618, 0.7382, 0.5886], ["O", 0.7395, 0.7481, 0.8924], ["O", 0.0918, 0.2515, 0.586], ["Ca", 0.6618, 0.8497, 0.6701], ["Ca", 0.6982, 0.9486, 0.8187], ["O", 0.7887, 0.2522, 0.7217], ["O", 0.9241, 0.7815, 0.8132], ["Ca", 0.3999, 0.9056, 0.7943], ["O", 0.64, 0.8837, 0.73], ["O", 0.0924, 0.0414, 0.6347], ["O", 0.0537, 0.5434, 0.5898], ["O", 0.9492, 0.3159, 0.794], ["Al", 0.3709, 0.5961, 0.7796], ["Ca", 0.4604, 0.3699, 0.8281], ["Al", 0.5337, 0.0814, 0.8423], ["Ca", 0.8737, 0.1784, 0.7573], ["O", 0.0462, 0.9219, 0.8767], ["Ca", 0.1383, 0.4413, 0.7241], ["O", 0.4668, 0.9776, 0.588], ["Ca", 0.241, 0.2921, 0.7692], ["Ca", 0.9452, 0.334, 0.6095], ["O", 0.4822, 0.4712, 0.5904], ["O", 0.9064, 0.9874, 0.6845], ["O", 0.248, 0.5153, 0.6859], ["O", 0.4521, 0.0177, 0.7565], ["Ca", 0.5396, 0.4931, 0.7338], ["Ca", 0.3902, 0.8981, 0.6646], ["Al", 0.2555, 0.088, 0.6512], ["Ca", 0.6297, 0.0195, 0.9435], ["Al", 0.1478, 0.5004, 0.6572], ["O", 0.352, 0.0239, 0.6332], ["O", 0.9185, 0.2473, 0.8984], ["Al", 0.7381, 0.1752, 0.8938], ["O", 0.4515, 0.8967, 0.8461], ["O", 0.4068, 0.1663, 0.9655], ["O", 0.3245, 0.8253, 0.7075], ["O", 0.1198, 0.7177, 0.8433], ["O", 0.8122, 0.1191, 0.5902], ["Al", 0.9463, 0.9281, 0.6549], ["O", 0.2166, 0.9989, 0.6809], ["O", 0.7988, 0.9701, 0.7783], ["O", 0.6011, 0.6356, 0.695], ["O", 0.5095, 0.7723, 0.7846], ["O", 0.2047, 0.3383, 0.9625], ["Al", 0.0354, 0.4913, 0.7829], ["Ca", 0.0076, 0.6979, 0.6164], ["Ca", 0.149, 0.6901, 0.9349], ["O", 0.6708, 0.8552, 0.9621], ["O", 0.9951, 0.4805, 0.7493], ["O", 0.9335, 0.7624, 0.6577], ["Ca", 0.0202, 0.3179, 0.9396], ["O", 0.2166, 0.595, 0.7903], ["Ca", 0.5335, 0.2397, 0.7661], ["O", 0.8026, 0.9062, 0.6341], ["Ca", 0.4225, 0.4942, 0.6612], ["O", 0.1702, 0.8444, 0.7882], ["O", 0.9433, 0.5537, 0.8009], ["Ca", 0.4719, 0.8234, 0.8869], ["O", 0.3389, 0.7321, 0.9651], ["O", 0.4096, 0.1332, 0.8484], ["O", 0.6021, 0.803, 0.5864], ["O", 0.6097, 0.0983, 0.8108], ["Ca", 0.8155, 0.4508, 0.938], ["O", 0.6213, 0.5153, 0.6412], ["O", 0.3537, 0.2695, 0.6491], ["Ca", 0.8983, 0.6938, 0.8753], ["Ca", 0.8523, 0.1836, 0.6832], ["Ca", 0.2687, 0.3108, 0.6115], ["O", 0.7064, 0.4376, 0.7461], ["Ca", 0.278, 0.0208, 0.9315], ["O", 0.1611, 0.6672, 0.6485], ["Ca", 0.524, 0.2704, 0.8855], ["O", 0.1602, 0.4175, 0.8535], ["O", 0.5966, 0.4759, 0.8649], ["O", 0.6818, 0.1997, 0.862], ["Ca", 0.8748, 0.9895, 0.8862], ["Ca", 0.1583, 0.113, 0.7127], ["O", 0.6248, 0.0289, 0.6753], ["O", 0.6609, 0.2389, 0.9166], ["Ca", 0.5472, 0.3291, 0.6166], ["O", 0.1338, 0.1371, 0.8016], ["Al", 0.8428, 0.4337, 0.729], ["Ca", 0.6288, 0.9664, 0.6147], ["Ca", 0.8245, 0.8236, 0.7193], ["Ca", 0.246, 0.9149, 0.8686], ["O", 0.513, 0.5311, 0.9657], ["Ca", 0.6616, 0.6764, 0.6116], ["O", 0.8864, 0.043, 0.8433], ["O", 0.8204, 0.1801, 0.9631], ["Ca", 0.306, 0.6761, 0.6132], ["O", 0.3406, 0.1592, 0.5881], ["O", 0.1921, 0.5061, 0.9139], ["Ca", 0.093, 0.7502, 0.6858], ["Ca", 0.4006, 0.3352, 0.9431], ["Ca", 0.3564, 0.5706, 0.9446], ["Ca", 0.0364, 0.4681, 0.8823], ["O", 0.352, 0.5418, 0.7463]]}, "definitions": "The barrier for holes is the channel's valence edge less the insulator's, and that for electrons is the insulator's conduction edge less the channel's. By our own rule, the glass's valence edge passes over one filled level for every 20 anions, which in oxides usually puts it 0.2 to 0.7 eV under the highest, and with nitrogen can put it further. Its conduction edge passes over up to as many empty levels that are spread over fewer than ten atoms.", "run_times": ["r²SCAN and HSE06 on the channel's crystal (4 atoms): 11 s on 16 vCPUs (Intel Xeon).", "melt, quench and vibrations of the glass with PET-MAD, 6 runs (105 atoms): 868 to 1,106 s each on 4 vCPUs (Intel Xeon).", "r²SCAN relaxation of the glass in the DFT code, 6 runs (105 atoms): 165 to 1,285 s each on 16 vCPUs (AMD EPYC, Intel Xeon).", "levels of the glass in the DFT code, once with HSE06 and twice with dielectric-dependent PBE0, 6 runs (105 atoms): 222 to 807 s each on 16 vCPUs (AMD EPYC, Intel Xeon).", "melt and quench of the insulator on the channel with PET-MAD, 10 runs (303 atoms): 1,253 to 3,545 s each on 16 vCPUs (AMD EPYC).", "r²SCAN relaxation of the stack in the DFT code, 10 runs (393 atoms): 460 to 1,473 s each on 16 vCPUs (AMD EPYC, Intel Xeon)."]}